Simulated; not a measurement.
{"formula": "Cs2Al2Si3O10", "space_group": "Fdd2", "property": "Pockels effect", "method": {"name": "r²SCAN perturbation theory for χ⁽²⁾, the Raman tensors, the Born charges and the vibrations at Γ, in a clamped cell at 0 K and at low optical frequency", "program": "The DFT code, with our own scripts for combining those by Veithen, Gonze and Ghosez's formula", "known_error": "In our tests on ten bulk crystals with gaps over 1.5 eV in r²SCAN, a main entry was typically 16% from the measured one and 0.6 to 1.3 times it, but three or four times off against films of AlN and GaN, and other entries were rougher."}, "notes": ["r is in Voigt's notation, with x, y and z along a, b and c. Symmetry gives the entries that aren't listed, and all change sign in the inverted crystal.", "Each largest value is over all polarisations of the light and directions of the field. The field's sense, which isn't given, is the one that makes r positive, and its parts' signs follow that.", "A field E changes the refractive index n by −n³rE/2.", "The remaining notes are on the crystal's structure and ground state.", "The gap in r²SCAN is typically 20 to 30% too narrow, by our tests."], "values": {"largest_r_pm_per_V": 0.86, "largest_n3r_pm_per_V": 3.25, "largest_n3r_over_the_permittivity_along_the_field_pm_per_V": 0.51, "of_the_largest_r": {"light_polarised": "along c", "field": "along c", "electrons_part_pm_per_V": 0.06, "ions_part_pm_per_V": 0.8, "clamped_permittivity_along_the_field": 6.4, "vibrations_that_give_most": [{"frequency_cm-1": 36, "part_pm_per_V": 0.87, "kinetic_energy": "95% on Cs"}]}, "r_pm_per_V": {"r33": 0.86, "r23": -0.5, "r13": 0.4, "r42": 0.34, "r51": -0.2}, "electrons_parts_pm_per_V": {"r33": 0.06, "r23": 0.1, "r13": -0.12, "r42": 0.09, "r51": -0.12}, "ions_parts_pm_per_V": {"r33": 0.8, "r23": -0.6, "r13": 0.52, "r42": 0.24, "r51": -0.08}, "refractive_indices_for_light_polarised": {"along a": 1.542, "along b": 1.543, "along c": 1.56}}, "structure": {"cell": {"a": 17.916, "b": 19.001, "c": 6.565}, "sites": [["Cs", "16b", 0.0447, 0.1932, 0], ["Al", "16b", 0.0442, 0.0892, 0.494], ["Si", "8a", 0, 0, 0.8777], ["Si", "16b", 0.0965, 0.4608, 0.7532], ["O", "16b", 0.0455, 0.0564, 0.7432], ["O", "16b", 0.0471, 0.4132, 0.9041], ["O", "16b", 0.0595, 0.4579, 0.5229], ["O", "16b", 0.0702, 0.1781, 0.4876], ["O", "16b", 0.1027, 0.0414, 0.3305]], "relaxed_in": "r²SCAN", "starting_structure": "a calculated one from the Materials Project"}, "ground_state": {"method": "r²SCAN", "program": "dft", "energy_above_hull_meV_per_atom": 13, "magnetic_order": "none"}, "notes_on_the_results": {"notes": ["The electrons' response keeps r²SCAN's own gap, which is about 5.6 eV on its k-mesh, though a mesh can miss the band edges. The cell is clamped, as above its acoustic resonances, so the part that a piezoelectric strain adds is left out.", "An assumed error of 0.06 eV/Å² in the force constants could change the largest r by about 0.14 pm/V.", "The product n³r is largest for about the same light and field as r.", "The ratio of n³r to the clamped permittivity along the field is largest for about the same light and field as r."]}, "run_times": {"this_property": ["r²SCAN DFPT Raman tensors and χ⁽²⁾ with their ground state (34 atoms, 3×3×3 k-mesh, further k-points of its own for the field's response): 65 s on 16 vCPUs (AMD EPYC).", "r²SCAN DFPT Γ-point phonons, permittivity and Born charges with their ground state (34 atoms, 24 k-points, further k-points of its own for the field's response): 1.7 min on 16 vCPUs (AMD EPYC).", "Together these used 45 vCPU-minutes."]}}